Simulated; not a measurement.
{"formula": "WSe2", "space_group": "P6_3/mmc", "property": "point defect", "of": {"defect": "Al on W's site"}, "method": {"name": "r²SCAN+rVV10 supercell at one k-point, searched from several starting structures in PBEsol, corrected for its size, and set against HSE06's band edges, with the energies of the states that are stable or nearly so from a larger supercell of 114 atoms", "program": "VASP 6.6.1, with our DFT code for the band edges and the permittivity, and pydefect 0.10.1 for the correction", "known_error": "This sort of defect wasn't checked systematically, but donors' levels deeper than 0.1 eV were 0.4 eV from measured ones on average, and anion vacancies' 0.6 eV; formation energies were 0.5 eV off for Schottky and Frenkel pairs, nearly all in halides, and a like calculation of neutral oxygen vacancies was 0.8 eV off; those tests had no larger supercell."}, "notes": ["Charges from +1 to −1 were calculated, in a supercell of 54 atoms whose images lie 9.9 Å apart. There, at one mean-value k-point, away from Γ, VASP relaxed eleven defect structures with PBEsol, and then, with r²SCAN+rVV10, the best at each charge that the defect held. A relaxation stops, often at its first step in the second functional, once it is predicted to gain under 4 meV more in the first or 8 meV in the second, and that gain is counted. One that runs out of steps may have up to 50 meV left. The size correction (after Kumagai and Oba) uses a static permittivity of 6.4 to 14.6 by axis.", "The remaining notes are on the crystal's structure and ground state.", "The gap in r²SCAN+rVV10 is typically 20 to 30% too narrow, by our tests."], "caution": "Some of these results are doubtful; see the notes after them.", "structure": {"cell": {"a": 3.3, "c": 13.149}, "sites": [["W", "2c", "1/3", "2/3", 0.25], ["Se", "4f", "1/3", "2/3", 0.6233]], "relaxed_in": "r²SCAN+rVV10", "starting_structure": "a measured one from the Crystallography Open Database"}, "values": {"host_band_gap_eV": 1.5, "stable_charges": [0, -1], "further_charges_may_be_stable": true, "transition_levels": [{"charges": "0/-1", "above_valence_band_eV": 0.54, "below_conduction_band_eV": 0.96}], "formation_energy_with_fermi_level_at_valence_band_top_eV": {"+1": 3.21, "0": 3.01, "-1": 3.55}, "formation_energy_with_fermi_level_in_mid_gap_eV": null, "growth_for_these_energies": {"favours_the_defect": "most", "chemical_potentials_from_elements_at_0_K_eV": {"Al": -2.48, "W": -1.84}, "in_equilibrium_with": ["elemental Se", "solid Al₂Se₃ from the Materials Project"]}, "unpaired_electrons": {"0": 1, "-1": null}, "capture_of_a_carrier": {"charge_before": 0, "captures": "electron", "zero_phonon_line_eV": 0.96, "relaxation_energy_eV": 0.07, "mean_phonon_energy_meV": null, "huang_rhys_factor": null, "classical_barrier_to_nonradiative_capture_eV": null, "emission_peak_if_radiative_eV": 0.89, "emission_width_at_300_K_eV": 0.14}}, "ground_state": {"method": "r²SCAN+rVV10", "program": "our DFT code", "energy_above_hull_meV_per_atom": 0, "magnetic_order": "none"}, "notes_on_the_results": {"notes": ["Aligned by the mean electrostatic potential, HSE06's valence-band top lies 0.18 eV below r²SCAN+rVV10's, and its conduction-band bottom 0.20 eV above r²SCAN+rVV10's, whose gap is 1.12 eV with the supercell's settings. These values leave out spin–orbit coupling, which narrows the ground state's gap by 0.08 eV. Unless it is said below, a deep level stays put while those edges move, so its depth changes by that edge's shift.", "With r²SCAN+rVV10, VASP also relaxed the states that are stable or nearly so in a larger supercell, of 114 atoms whose images lie 14.4 Å apart, and corrected them likewise. That changed their energies by +0.23 eV at +1, +0.06 eV at 0 and +0.08 eV at −1. The results include those changes, while the structures, the relaxation that follows a capture and any other state's energy are the first cell's. Counting from the valence-band top, the first cell alone gave (0/−1) at 0.52 eV.", "No positive state was found to be stable in the gap (though the crossing (+1/0) lies only 0.21 eV inside the valence band).", "At a charge of −1, with two unpaired electrons and 85% of the atoms' spin on six W, it has 6 Se at 2.53 Å, where W had 6 Se at 2.53 Å. At a charge of 0, with one unpaired electron and 64% of the atoms' spin on two W, it has 6 Se at 2.53 to 2.56 Å, where W had 6 Se at 2.53 Å.", "At a charge of 0 the defect can capture an electron from the conduction-band bottom, which frees 0.96 eV. The atoms then move, by 1.4 amu^½ Å in mass-weighted distance, and give 0.07 eV to phonons, so the emission peaks at 0.89 eV. They relax too little within the cell for the phonons' energy to be told from noise, but by a classical estimate the band is 0.14 eV wide at half its height at 300 K. As it came, that energy is 19 meV, for a Huang–Rhys factor of 3.5, which is only for information. The two states' parabolas cross 3.0 eV up, which is the classical barrier to capture without light. Any error in HSE06's gap passes into these energies. With so little relaxation the barrier can't be told from noise either. In our tests in GaN, this method's emission peaks were 0.15 to 0.9 eV too low.", "The spin isn't settled, since in the first supercell, with no unpaired electrons the charge of −1 lies only about 0.04 eV higher than with two.", "These numbers aren't settled, and are only for information. In mid-gap the formation energy came out at 2.80 eV.", "No charge more negative than −1 was calculated, though it may reach one, so a level may be missing, and the formation energy too high. This Al has three valence electrons fewer than the W that it replaces, so the defect could take electrons as far as a charge of −3, and may well have further acceptor levels. Each charge's spin was chosen at a k-point that splits degenerate levels, and in PBEsol unless another came close there, so a higher one may be the true one. Only the nearest neighbours are listed, so longer bonds may be left out.", "The functionals r²SCAN+rVV10, HSE06 and DD-RSH-CAM agree that this defect can turn negative (an acceptor level), and that it is stable at a charge of 0 and −1. A level counts here however deep it is, and needn't dope the crystal. Further charges may be stable in each. The one level that can be compared is (0/−1): r²SCAN+rVV10, HSE06 and DD-RSH-CAM put it 36%, 37% and 37% of the way up their gaps, and differ by 1% of the gap. These results aren't independent: each hybrid starts from r²SCAN+rVV10's structures and spins and tries no other charge, and r²SCAN+rVV10 takes HSE06's band edges.", "Across a series of dopants on W's site in this crystal, r²SCAN+rVV10, HSE06 and DD-RSH-CAM mostly agree on the trend of the levels that all three give as values. Among 15 dopants, 109 pairs of those levels have the same charges and lie at least 5% of the gap apart in some functional, and all three put 108 of these pairs in the same order. That leaves out any level that one of them doesn't settle, on which they may agree less. On whether a dopant can turn positive, negative, both or neither anywhere in the gap, they agree for 13 of the 15 whose stable charges all three give."]}, "run_times": {"this_property": ["Our DFT code, r²SCAN single point, 2 runs (6 atoms): 4 s (363 k-points) and 6 s (98 k-points) on 4 vCPUs.", "Our DFT code, r²SCAN single point with band energies, 3 runs (6 atoms): from 4 s (98 k-points, bands at 27 k-points) to 15 s (243 k-points, bands at 4 k-points) on 4 vCPUs, summing to 28 s.", "Our DFT code, HSE06 single point with band energies (6 atoms, 128 k-points, bands at 3 k-points): 21 s on 16 vCPUs (AMD EPYC).", "Our DFT code, r²SCAN DFPT Γ-point phonons, permittivity and Born charges with their ground state (6 atoms, 128 k-points, further k-points of its own for the field's response): 44 s on 4 vCPUs (AMD EPYC 9R45).", "pydefect, finite-size charge corrections, 16 runs: 2 to 3 s each on 4 vCPUs (AMD EPYC), summing to 39 s.", "Its runs, timed or not, include those on the perfect crystal, and any on an element, but not those behind its hull of competing phases."]}}